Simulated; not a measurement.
{"formula": "Ca3BN3", "space_group": "P4/mmm", "property": "point defect", "of": {"defect": "Be on B's site"}, "method": {"name": "r²SCAN supercell at one k-point, searched from several starting structures in PBEsol, corrected for its size, and set against HSE06's band edges", "program": "VASP 6.6.1, with our DFT code for the band edges and the permittivity, and pydefect 0.10.1 for the correction", "known_error": "Twenty-four acceptors' levels were 0.26 eV from measured ones on average, and mostly too deep; formation energies were 0.5 eV off for Schottky and Frenkel pairs, nearly all in halides, and a like calculation of neutral oxygen vacancies was 0.8 eV off."}, "notes": ["Charges from +1 to −1 were calculated, in a supercell of 56 atoms whose images lie 10.0 Å apart. There, at one mean-value k-point, away from Γ, VASP relaxed six defect structures with PBEsol, and then, with r²SCAN, the best at each charge that the defect held. A relaxation stops, often at its first step in the second functional, once it is predicted to gain under 4 meV more in the first or 8 meV in the second, and that gain is counted. One that runs out of steps may have up to 50 meV left. The size correction (after Kumagai and Oba) uses a static permittivity of 14.7 to 16.2 by axis.", "Only the nearest neighbours are listed, so longer bonds may be left out."], "structure": {"cell": {"a": 3.548, "c": 8.108}, "sites": [["Ca", "1a", 0, 0, 0], ["Ca", "2h", 0.5, 0.5, 0.2771], ["B", "1b", 0, 0, 0.5], ["N", "1c", 0.5, 0.5, 0], ["N", "2g", 0, 0, 0.334]], "relaxed_in": "r²SCAN", "starting_structure": "a measured one from the Crystallography Open Database"}, "values": {"host_band_gap_eV": 1.33, "stable_charges": [0, -1], "transition_levels": [{"charges": "0/-1", "above_valence_band_eV": 0.05, "below_conduction_band_eV": 1.28, "kind": "shallow acceptor"}], "formation_energy_with_fermi_level_at_valence_band_top_eV": {"0": 0.49, "-1": 0.54}, "formation_energy_with_fermi_level_in_mid_gap_eV": -0.12, "growth_for_these_energies": {"favours_the_defect": "most", "chemical_potentials_from_elements_at_0_K_eV": {"Be": -1.86, "B": -3.09}, "in_equilibrium_with": ["N₂ gas at 1000 K and 1 bar", "solid Ca₃N₂ from the Materials Project", "solid Ca₂BeN₂ (structure by analogy)"]}}, "ground_state": {"method": "r²SCAN", "program": "our DFT code", "energy_above_hull_meV_per_atom": 0, "magnetic_order": "none"}, "notes_on_the_results": {"notes": ["Aligned by the mean electrostatic potential, HSE06's valence-band top lies 0.38 eV below r²SCAN's, and its conduction-band bottom 0.08 eV above r²SCAN's, whose gap is 0.87 eV with the supercell's settings. Unless it is said below, a deep level stays put while those edges move, so its depth changes by that edge's shift.", "The level (0/−1) is shallow: no deeper state of its hole was found by a search that began in PBEsol, and a hydrogen-like model with a calculated band mass of 0.88 free-electron masses binds it by roughly 0.049 eV.", "At a charge of −1, it has 2 N at 1.51 Å, where B had 2 N at 1.35 Å.", "N₂ is taken as no richer than at 1000 K and 1 bar, and all else is at 0 K. With the Fermi level less than 0.79 eV below the conduction-band bottom its energy is below zero, so it would form until it had pushed the Fermi level back.", "The remaining notes are on the crystal's structure and ground state.", "At its size, the gap in r²SCAN is typically 20 to 40% too narrow, by our tests, and can be under half the real one."]}, "run_times": {"this_property": ["Our DFT code, r²SCAN single point (7 atoms, 100 k-points): 6 s on 4 vCPUs (AMD EPYC).", "Our DFT code, HSE06 single point (7 atoms, 144 k-points): 15 s on 16 vCPUs (AMD EPYC).", "Our DFT code, r²SCAN single point with band energies (7 atoms, 216 k-points, bands at 4 k-points): 6 s on 4 vCPUs (AMD EPYC).", "Our DFT code, r²SCAN DFPT Γ-point phonons, permittivity and Born charges with their ground state (7 atoms, 216 k-points, further k-points of its own for the field's response): 26 s on 16 vCPUs (AMD EPYC).", "pydefect, finite-size charge corrections, 5 runs: 2 to 3 s each on 4 vCPUs (AMD EPYC), summing to 11 s.", "Its runs, timed or not, include those on the perfect crystal, and any on an element, but not those behind its hull of competing phases."]}}